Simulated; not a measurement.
{"formula": "InGaN2", "space_group": "I-42d", "property": "point defect", "of": {"defect": "Ce on In's site"}, "method": {"name": "HSE06 supercell at one k-point, with the atoms held where r²SCAN left them after a search in PBEsol, and corrected for its size", "program": "VASP 6.6.1, with our DFT code for the band gap and the permittivities, and pydefect 0.10.1 for the correction", "known_error": "Levels of a 4f shell weren't checked against measurement, but in r²SCAN Eu's lay 1.1 and 2.9 eV nearer the valence band, in two crystals, than an empirical model of spectra puts them."}, "notes": ["Charges from +1 to −1 were calculated, in a supercell of 64 atoms whose images lie 9.5 Å apart. There, at one mean-value k-point, away from Γ, VASP relaxed ten defect structures with PBEsol, and then, with r²SCAN, the best at each charge that the defect held. A relaxation stops, often at its first step in the second functional, once it is predicted to gain under 4 meV more in the first or 8 meV in the second, and that gain is counted. One that runs out of steps may have up to 50 meV left. The size correction (after Kumagai and Oba) uses a static permittivity of 12.0 to 12.3 by axis.", "Only the nearest neighbours are listed, so longer bonds may be left out.", "A shallow level's depth isn't the hybrid's own, since the model takes its mass and permittivity from the study in r²SCAN."], "values": {"host_band_gap_eV": 1.5, "stable_charges": [1, 0], "further_charges_may_be_stable": true, "transition_levels": [{"charges": "+1/0", "above_valence_band_eV": 1.49, "below_conduction_band_eV": 0.01, "kind": "shallow donor"}]}, "structure": {"cell": {"a": 4.771, "c": 9.364}, "sites": [["In", "4a", 0, 0, 0], ["Ga", "4b", 0, 0, 0.5], ["N", "8d", 0.2863, 0.25, 0.125]], "relaxed_in": "r²SCAN", "starting_structure": "a calculated one from the Alexandria database"}, "ground_state": {"method": "r²SCAN", "program": "our DFT code", "energy_above_hull_meV_per_atom": 33, "magnetic_order": "none"}, "notes_on_the_results": {"notes": ["VASP then ran HSE06 on two of the defect's structures and on the perfect cell, with the atoms held. Those are the states that were stable in r²SCAN or might become so, with any other spin that lay lowest in PBEsol but that neither of the two could hold, and the hybrid hasn't tested any other charge. The valence-band top is the perfect cell's highest level, moved by r²SCAN's step from its k-point to the true top, and the gap of 1.5 eV is HSE06's by our DFT code.", "As the Fermi level rises through the gap, the defect's charge goes from +1 to 0. (+1/0) is shallow: no deeper state of its electron was found, and a hydrogen-like model with a calculated band mass of 0.11 free-electron masses binds it by roughly 0.01 eV. No negative state was found to be stable in the gap (but no starting structure put a second electron into the first one's distortion).", "Counting from the valence-band top, the study from r²SCAN's energies, in the same gap, has (+1/0) at 1.29 eV. That study's energy at a charge of 0 isn't plain r²SCAN's, whose self-interaction tends to spread a carrier. The trapped electron's energy is taken from its orbital, as calculated in the same structure without that carrier.", "At a charge of +1, it has 4 N at 2.24 Å, where In had 4 N at 2.16 Å.", "Where Ce has a partly filled d or f shell, its levels are less sure, since its structures and spins come from semilocal functionals, and a hybrid too can misplace such a shell. Spin–orbit coupling is left out, though it is strong in the f shell of Ce. At a charge of −1 the extra electrons spread widely from each of the search's usual starting structures that settled in PBEsol, whose conduction band lies too low. So three distorted starting structures were relaxed again at a k-point where that band lies 1.04 eV higher. None gave a settled structure with those electrons localised in the gap. A DX centre isn't ruled out.", "The remaining notes are on the crystal's structure and ground state.", "At its size, the gap in r²SCAN is typically 20 to 40% too narrow, by our tests, and can be under half the real one."]}, "run_times": {"this_property": ["Our DFT code, r²SCAN single point (8 atoms, 5×5×5 k-mesh): 7 s on 4 vCPUs (AMD EPYC).", "Our DFT code, HSE06 single point (8 atoms, 147 k-points): 8.5 min on 16 vCPUs (AMD EPYC).", "Our DFT code, r²SCAN single point with band energies (8 atoms, 6×6×6 k-mesh, bands at 4 k-points): 8 s on 4 vCPUs (AMD EPYC).", "Our DFT code, r²SCAN DFPT Γ-point phonons, permittivity and Born charges with their ground state (8 atoms, 400 k-points, further k-points of its own for the field's response): 30 s on 16 vCPUs (AMD EPYC).", "pydefect, finite-size charge corrections, 16 runs: 2 to 3 s each on 4 vCPUs (AMD EPYC), summing to 44 s.", "Its runs, timed or not, include those on the perfect crystal, and the semilocal search for the defect's structures."]}}